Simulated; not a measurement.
{"formula": "Sr3CaBr8", "space_group": "R-3m", "property": "one free layer's structure and bands, and the energy to peel it off the crystal", "method": {"name": "r²SCAN+rVV10, with HSE06 for the gap that is marked so", "program": "dft", "known_error": "In our tests its exfoliation energies lay within the wide scatter of measurements for three crystals and 35% under the one measurement for a fourth, the gaps of 11 monolayers were on average a fifth narrower than tunnelling spectra give on a substrate (which itself narrows them), and the ionisation energies of three dichalcogenides were within 0.15 eV of the usual values on a substrate, so that with the narrow gaps their affinities came out 0.4 to 0.6 eV too large, while wide-gap BN's ionisation energy was 1.5 eV too small. Those tests were all without HSE06."}, "notes": ["Here k is in the reciprocal vectors of the layer's cell.", "The layer's values leave out spin–orbit coupling.", "The shortest contact between the crystal's layers is Br–Br.", "The layer was relaxed with about 14 Å of vacuum between its images, keeping its symmetry, and wasn't tested for distortions or unstable vibrations. Its cell is converged to about 0.3% by its stress, with any steps made between relaxations in fixed cells.", "The space group and the ground state are the bulk crystal's, as are the sizes of the errors in the later notes, though their warnings about the method hold for the layer too.", "The remaining notes are on the crystal's structure and ground state.", "The gap of a halide in r²SCAN+rVV10 is typically 25 to 35% too narrow, by our tests."], "caution": "Some of these results are doubtful; see the notes after them.", "structure": {"free_layer": {"layer_group_in_its_standard_setting": "p-3m1", "cell": {"a": 8.902, "b": 8.902, "gamma": 120.0}, "columns": ["element", "x", "y", "height_Å"], "atoms": [["Sr", 0.0, 0.5, 0.0], ["Sr", 0.5, 0.0, 0.0], ["Sr", 0.5, 0.5, 0.0], ["Ca", 0.0, 0.0, 0.0], ["Br", 0.6667, 0.3333, -1.605], ["Br", 0.16, 0.3199, -1.562], ["Br", 0.16, 0.84, -1.562], ["Br", 0.6801, 0.84, -1.562], ["Br", 0.3199, 0.16, 1.562], ["Br", 0.84, 0.16, 1.562], ["Br", 0.84, 0.6801, 1.562], ["Br", 0.3333, 0.6667, 1.605]], "relaxed_in": "r²SCAN+rVV10"}, "bulk_crystal": {"cell": {"a": 9.032, "c": 17.873}, "sites": [["Sr", "9d", 0.5, 0, 0.5], ["Ca", "3b", 0, 0, 0.5], ["Br", "6c", 0, 0, 0.2519], ["Br", "18h", 0.16, 0.84, 0.585]], "relaxed_in": "r²SCAN+rVV10", "starting_structure": "a calculated one from the Alexandria database"}}, "values": {"exfoliation_energy_meV_per_Å2": 9.9, "exfoliation_energy_meV_per_atom": 58, "layer_band_gap_eV": 5.61, "layer_gap_is_direct": null, "layer_least_direct_gap_eV": 5.68, "layer_least_direct_gap_at": "Γ", "layer_band_gap_hse06_eV": 6.26, "layer_ionisation_energy_eV": 7.93, "layer_electron_affinity_eV": 2.32, "layer_magnetic_order": "none", "layer_thickness_between_outermost_nuclei_Å": 3.21, "layer_strain_when_freed_percent": -1.4, "layer_spacing_in_the_crystal_Å": 5.96, "shortest_contact_between_layers_Å": 3.84}, "ground_state": {"method": "r²SCAN+rVV10", "program": "dft", "energy_above_hull_meV_per_atom": 47, "magnetic_order": "none"}, "notes_on_the_results": {"notes": ["The layer's gap comes out indirect, with its valence top at a point near k = (0.3, 0.2) and its conduction bottom at Γ, but by under 0.1 eV, too little for the method to settle.", "In HSE06, by the DFT code, at the same positions and without spin–orbit coupling, the layer's gap is 6.26 eV, direct or nearly so. The crystal's gap in HSE06 is 5.47 eV."]}, "run_times": {"this_property": ["r²SCAN+rVV10 single point, 9 runs (12 atoms): from 6 s to 16 s (both of those: 45 k-points) on 4 vCPUs, summing to 93 s.", "r²SCAN+rVV10 single point (12 atoms, 45 k-points): 7 s on 16 vCPUs (AMD EPYC).", "r²SCAN+rVV10 relaxation in a fixed cell (12 atoms, 9 k-points, cell with vacuum, 4 steps): 9 s on 16 vCPUs (AMD EPYC).", "r²SCAN+rVV10 relaxation in a fixed cell, 2 runs (12 atoms, 9 k-points, cell with vacuum, 4 steps): 12 to 28 s each on 4 vCPUs.", "r²SCAN+rVV10 single point with band energies, 2 runs (12 atoms, 9 k-points, cell with vacuum): 16 s (bands at 29 k-points) and 18 s (bands at 44 k-points) on 16 vCPUs (AMD EPYC).", "HSE06 single point with band energies (12 atoms, 9 k-points, bands at 2 k-points, cell with vacuum): 20 s on 32 vCPUs (AMD EPYC).", "HSE06 single point (12 atoms, 3×3×3 k-mesh): 7 s on 16 vCPUs (AMD EPYC).", "Together these used 35 vCPU-minutes."]}}